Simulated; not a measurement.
{"formula": "RbFe(HPO3)2", "space_group": "P6_3mc", "property": "band gap and magnetic moments under pressure", "method": {"name": "r²SCAN+U (U = 2.5 eV on Fe), from cells of slightly less and more volume with the shape and atoms relaxed, at 0 K", "program": "dft", "known_error": "In our tests of r²SCAN on nine mostly stiff crystals without moments, the gap's dE/d ln V was on average 1.0 eV from the measured one and its dE/dP 7 meV per GPa, though a soft crystal's error per GPa can be many times that, and those tests say nothing of a magnet's slopes."}, "notes": ["The remaining notes are on the crystal's structure and ground state.", "In our tests on oxides, the gap in r²SCAN with a U missed measured ones by 0.5 eV on average, and was about as often too wide as too narrow.", "r²SCAN+U can choose the wrong magnetic order, or give one to a crystal that really has none."], "structure": {"cell": {"a": 5.357, "c": 12.729}, "sites": [["Rb", "2b", "1/3", "2/3", 0], ["Fe", "2b", "1/3", "2/3", 0.2948], ["H", "2a", 0, 0, 0.24], ["H", "2b", "1/3", "2/3", 0.5602], ["P", "2a", 0, 0, 0.3492], ["P", "2b", "1/3", "2/3", 0.6705], ["O", "6c", 0.1569, 0.8431, 0.3875], ["O", "6c", 0.4917, 0.5083, 0.7016]], "relaxed_in": "r²SCAN+U (U = 2.5 eV on Fe)", "starting_structure": "a calculated one from the Materials Cloud three-dimensional crystals database, as copied in the data set Massive Atomic Diversity"}, "values": {"gap_slope_with_pressure_meV_per_GPa": 35.0, "gap_slope_with_log_volume_eV": -1.3, "least_direct_gap_slope_with_log_volume_eV": -1.3, "log_moment_slope_with_log_volume": 0.0, "hydrostatic_bulk_modulus_GPa": 37.3}, "ground_state": {"method": "r²SCAN+U", "program": "dft", "energy_above_hull_meV_per_atom": 26, "band_gap_eV": 2.59, "magnetic_order": "antiferromagnetic"}, "notes_on_the_results": {"notes": ["With 2% less and more volume (steps of 0.02 in ln V), and the shape and atoms relaxed, in the same magnetic order, the pressure changes by +0.80 and −0.69 GPa, which is a bulk modulus of 37.3 GPa. Each 1% of volume changes a by 0.08% and c by 0.83%.", "The r²SCAN+U gap changes by +26 meV when squeezed and by −26 meV when stretched, so dE/d ln V is −1.30 eV and dE/dP is 35.0 meV per GPa.", "The gap stays direct, so the least direct gap has nearly the same slope.", "The integral of the spin density's size, which is 0.41 μB per atom, changes by −0.01% when squeezed and by 0.00% when stretched, so d ln m/d ln V is 0.00."]}, "run_times": {"this_property": ["r²SCAN+U relaxation in a fixed cell, 6 runs (48 atoms, 60 k-points, spin-polarised): from 77 s (4 steps) to 2.6 min (6 steps) on 16 vCPUs (Intel Xeon), summing to 12 min.", "r²SCAN+U single point with band energies, 3 runs (48 atoms, 60 k-points, bands at 27 k-points, spin-polarised): 62 s to 2.4 min each on 16 vCPUs (Intel Xeon), summing to 4.9 min.", "Together these used 4.4 vCPU-hours."]}}